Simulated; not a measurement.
{"material": "anatase TiO₂ with 1 La for Ti and 1 Ta for Ti in 8 formula units, in the lowest arrangement found, stress-free", "wanted": "its permittivity, soft modes and gap, as a capacitor's dielectric", "series": ["anatase TiO₂ with 1 M for Ti and 1 Ta for Ti in 8 formula units, in the lowest arrangement found, stress-free: M changes", "anatase TiO₂ with 1 La for Ti in 8 formula units, made neutral, in the lowest arrangement found, stress-free: what makes it neutral changes", "anatase TiO₂ with 1 La for Ti and 1 M for Ti in 8 formula units, in the lowest arrangement found, stress-free: M changes", "anatase TiO₂ with n times 1 La for Ti and 1 Ta for Ti, in the lowest arrangement found, stress-free: the share changes"], "method": "Plane-wave PAW DFT in VASP 6.6.1 (a patched build, r10), at 0 K and without spin, in a neutral periodic cell, Ti₆LaTaO₁₆. It has a cutoff of 600 eV, mostly the GW potentials, a correction for Pulay stress, and 8 k-points, moved a quarter of a step off Γ. The learned potential PET-MAD relaxed all 3 distinct arrangements of the added and missing atoms. It then searched for distortions from 40 shaken starts, and PBEsol relaxed its lowest 3 minima and went on from the lowest. Each functional relaxed the atoms and the lattice itself, and went on downhill wherever a vibration at Γ was unstable, alone or with a strain, whose stiffness was taken from the learned potential. So only distortions with this cell's period were tried. Force constants are by central differences: along all 69 directions in PBEsol, and along the soft and polar ones (21 in r²SCAN+rVV10 and 32 in the LDA) in the others, with PBEsol's between the rest. Optical permittivities and Born charges are by perturbation theory, which VASP doesn't have for meta-GGAs. So each permittivity that is labelled r²SCAN+rVV10 has that functional's structure and forces, but PBEsol's optical part and Born charges on that structure. For fields of 1 MV/cm, the atoms are relaxed at fixed strain under the field's forces on their zero-field Born charges, with the symmetry that the field leaves. Gaps are on a finer mesh through Γ. A hybrid's is for the r²SCAN+rVV10 structure, as PBEsol's gap there plus the hybrid's change from it on a coarse mesh. The dielectric-dependent hybrid is PBE0 with its share of exact exchange set to 1 over PBEsol's mean optical permittivity there.", "definitions": "Permittivities are relative and at fixed strain, for one domain with classical ions at 0 K, and have no part from moving walls, hopping defects or carriers. a, b and c are the conventional axes of the ideal anatase structure, as this cell deforms them. Where it shears them, values along a, b and c are along the three perpendicular directions that lie nearest to them. A mean is a third of the trace. A numerical range is for every force constant being 0.1 eV/Å² stiffer or softer, and a permittivity is given as over a value where a direction that carries a dipole is too flat to resolve. The permittivity between two fields is the change in electric displacement over the change in field, each applied to the relaxed cell. An axis's soft mode is the lowest transverse vibration that gives at least a tenth of the ions' permittivity along it, or else the one that gives most. Where several give about a tenth, a slight change in the forces can change which that is. A negative frequency is an imaginary one. A polar distortion is one that allows a polarisation which the ions on their ideal sites wouldn't, and may be only a dopant's off-centring. Shifts are from the nearest ideal sites, less the anions' mean shift. Their polarisation has no part from the electrons, and includes that of the atoms that move around a dopant or vacancy, which isn't ferroelectricity. Space groups hold within 0.012 Å, and coordinations are Hoppe's effective ones. A cell's framework is the bonds of the cations on Ti's sites, up to 1.3 times each one's mean length. The cell counts as its phase while it keeps most of the ideal framework's bonds, gains few others, and keeps roughly its shape, so it may be tilted, distorted, or rebuilt around a dopant.", "known_errors": ["Against measurements, where the first method is judged by marks that were set beforehand. In these checks alone, a cell with any polar distortion counts as having a 1/ε of 0, since none of the measured crystals is ferroelectric.", "1/ε of rutile, anatase, SnO₂ and GeO₂ at room temperature, in r²SCAN+rVV10, PBEsol and the LDA: 7 values are off by a mean 27%, 31% and 21%, or with signs −23%, −31% and −19% (mark 20%). That misses.", "1/ε of rutile, titanates and BaZrO₃ under 50 K, in r²SCAN+rVV10, PBEsol and the LDA: 6 values are off by a mean 32%, 49% and 31%, or with signs −27%, −49% and −2.7% (mark 20%). That misses.", "1/ε between undoped oxides or their axes, in r²SCAN+rVV10, PBEsol and the LDA: 20 changes are off by 23%, 24% and 26% of their mean size (mark 50%); the sign is right in 20, 20 and 20 of 20 (mark 80%). That passes. Scored again afterwards, with each polar cell's own permittivity: 20 changes are off by 24%, 26% and 26% of their mean size; the sign is right in 20, 19 and 20 of 20.", "1/ε with doping or alloying, in rutile, perovskites and MgO, where Al in rutile has only a sign, in r²SCAN+rVV10, PBEsol and the LDA: 7 changes are off by 132%, 122% and 136% of their mean size (mark 50%); the sign is right in 8, 5 and 7 of 10 (mark 80%). That misses. Scored again afterwards, with each polar cell's own permittivity: 7 changes are off by 62%, 72% and 63% of their mean size; the sign is right in 8, 6 and 7 of 10.", "SrTiO₃'s permittivity between ±1 MV/cm at room temperature, from a fit that is probably extrapolated, and which of two directions in rutile a field lowers more, in r²SCAN+rVV10, PBEsol and the LDA: 1 value is off by 39%, 54% and 17%, or with signs 39%, 54% and 17% (mark 30%); the sign is right in 1, 1 and 1 of 1 (mark 100%). That misses.", "Undoped oxides' soft modes at room temperature, in r²SCAN+rVV10, PBEsol and the LDA: 11 values are off by a mean 17%, 27% and 15%, or with signs −14%, −27% and −9% (mark 15%). That misses.", "Undoped oxides' lattice constants at room temperature, in r²SCAN+rVV10, PBEsol and the LDA: 12 values are off by a mean 0.2%, 0.3% and 1.2%, or with signs −0.2%, −0.3% and −1.2% (mark 0.5%). That passes.", "Undoped oxides' optical permittivity, which for the first method is PBEsol's on its structure, in r²SCAN+rVV10, PBEsol and the LDA: 7 values are off by a mean 15%, 16% and 15%, or with signs 15%, 16% and 15% (mark 10%). That misses.", "Undoped oxides' gaps, mostly optical ones, in HSE06, the dielectric-dependent hybrid, r²SCAN+rVV10, PBEsol and the LDA: 18 values are off by a mean 8%, 6%, 29%, 42% and 40%, or with signs −2.6%, 3.0%, −29%, −42% and −40% (mark 10%); 11 changes are off by 38%, 20%, 38%, 48% and 43% of their mean size (mark 50%); the sign is right in 10, 11, 10, 9 and 10 of 11 (mark 80%). That passes.", "A ferroelectric cell's permittivity is that of one frozen domain. So a dopant or strain that makes it more polar can lower it here, and yet raise it at room temperature, by bringing the Curie point nearer. No such permittivity has a check against measurements.", "A finer k-mesh moved a soft mode's force constant by up to 0.1 eV/Å² in rutile, anatase and SrTiO₃, which is about 3% of a permittivity of 100, and 30% of one of 1,000. Equivalent axes can differ by as much. Four cases were repeated whole on finer meshes, which moved their gaps by under 1%.", "In the first 63 repeats in Quantum ESPRESSO, with other potentials, PBEsol's 1/ε differed by a median 3%. Soft crystals differed more: KTaO₃'s permittivity was about 330 here and 2,500 there, and BaO's 109 and 75.", "A doped cell is one arrangement, and not an average over them. So the arrangement, and the cell's shape, can decide the sign of a change, and of a trend with the share.", "The learned potential slightly favours polar forms. Of the first 135 cells that were searched again from another seed, two ended lower, by 1 and 4 meV per formula unit. "], "doubts": ["Some of these results are doubtful; see the notes after them."], "static_permittivity_along_a_b_c": {"r²SCAN+rVV10": [54.2, 44.3, 26.7], "PBEsol": [47.1, 51.2, 27.7], "LDA": [75.9, 40.7, 24.9]}, "mean_static_permittivity": {"r²SCAN+rVV10": 41.7, "PBEsol": 42.0, "LDA": 47.2}, "principal_static_permittivities": {"r²SCAN+rVV10": [24.8, 44.4, 56.1], "PBEsol": [25.3, 47.8, 52.8], "LDA": [24.7, 40.8, 76.0]}, "optical_permittivity_along_a_b_c": {"PBEsol on the r²SCAN+rVV10 structure": [5.97, 6.06, 5.52], "PBEsol": [5.87, 6.03, 5.46], "LDA": [6.06, 6.16, 5.59]}, "along b (the most polarisable axis in PBEsol)": {"static_permittivity's_numerical_range": {"r²SCAN+rVV10": [43.6, 45.1], "PBEsol": [50.1, 52.5], "LDA": [40.2, 41.3]}, "permittivity_between_fields_of_±1_MV_per_cm": {"r²SCAN+rVV10": 44.8, "PBEsol": 50.8, "LDA": 40.8}, "polarisation_gained_in_each_field_uC_per_cm2": {"r²SCAN+rVV10": [4.03, 3.73], "PBEsol": [4.43, 4.39], "LDA": [3.63, 3.41]}, "energy_stored_in_each_field_J_per_cm3": {"r²SCAN+rVV10": [2.05, 1.85], "PBEsol": [2.21, 2.16], "LDA": [1.83, 1.68]}}, "soft_mode_along_a_b_c_per_cm": {"r²SCAN+rVV10": [97, 137, 352], "PBEsol": [127, 123, 232], "LDA": [74, 242, 356]}, "its_share_of_the_ions'_permittivity": {"r²SCAN+rVV10": [0.26, 0.13, 0.21], "PBEsol": [0.15, 0.21, 0.12], "LDA": [0.51, 0.12, 0.21]}, "the_cell's_lowest_and_highest_optical_vibration_per_cm": {"PBEsol": [44, 915]}, "gap_eV": {"r²SCAN+rVV10": 2.62, "PBEsol": 2.14, "LDA": 2.24, "HSE06": 3.76, "dielectric-dependent hybrid": 3.77}, "dielectric-dependent_hybrid's_share_of_exact_exchange": 0.171, "space_group": {"r²SCAN+rVV10": "P1, with a polar distortion", "PBEsol": "P1, with a polar distortion", "LDA": "P1, with a polar distortion"}, "a_b_c_A": {"r²SCAN+rVV10": [3.804, 3.771, 10.476], "PBEsol": [3.83, 3.781, 10.412], "LDA": [3.765, 3.735, 10.394]}, "angles_deg": {"r²SCAN+rVV10": [91.3, 90.6, 90.0], "PBEsol": [90.8, 90.1, 89.8], "LDA": [91.4, 90.9, 90.1]}, "volume_per_formula_unit_A3": {"r²SCAN+rVV10": 37.56, "PBEsol": 37.69, "LDA": 36.53}, "mean_polar_shift_of_Ti_along_a_b_c_A": {"r²SCAN+rVV10": [-0.005, 0.026, -0.081], "PBEsol": [-0.025, 0.022, -0.074], "LDA": [0.014, 0.029, -0.083]}, "polarisation_of_the_ions'_shifts_by_formal_charges_uC_per_cm2": {"r²SCAN+rVV10": 6.4, "PBEsol": 6.0, "LDA": 7.7}, "what_explains_them_in_r²SCAN+rVV10": {"by_element": {"Ti": {"mean_bond_A": 1.938, "shortest_bond_A": 1.773, "coordination": 5.6, "largest_shift_A": 0.38, "mean_PBEsol_born_charge_along_a_b_c_e": [6.1, 6.06, 5.18]}, "La": {"mean_bond_A": 2.351, "shortest_bond_A": 2.256, "coordination": 5.7, "largest_shift_A": 0.16, "mean_PBEsol_born_charge_along_a_b_c_e": [4.4, 3.86, 4.86]}, "Ta": {"mean_bond_A": 1.971, "shortest_bond_A": 1.927, "coordination": 5.9, "largest_shift_A": 0.17, "mean_PBEsol_born_charge_along_a_b_c_e": [7.07, 8.74, 7.2]}, "O": {"largest_shift_A": 0.78, "mean_PBEsol_born_charge_along_a_b_c_e": [-3.0, -3.06, -2.7]}}, "framework's_bonds": {"ideal": 48, "lost": 1, "new": 0}, "valence_edge": {"over_the_mean_potential_at_the_oxygen_cores_eV": 122.36, "elements'_shares": {"O": 0.96}}, "conduction_edge": {"over_the_mean_potential_at_the_oxygen_cores_eV": 124.98, "elements'_shares": {"Ti": 0.93}}}, "changes": {"from": "anatase TiO₂, stress-free", "1000 over the mean static permittivity": {"r²SCAN+rVV10": 3.0, "PBEsol": 4.5, "LDA": -1.2, "methods_agree_on_the_sign": "no"}, "the permittivity between fields of ±1 MV/cm along the most polarisable axis": {"r²SCAN+rVV10": -12.5, "PBEsol": -11.8, "LDA": -12.3, "methods_agree_on_the_sign": "yes"}, "the gap, in eV": {"r²SCAN+rVV10": 0.07, "PBEsol": 0.0, "LDA": 0.13, "HSE06": 0.07, "dielectric-dependent hybrid": 0.27, "methods_agree_on_the_sign": "too close to tell"}}, "r²SCAN+rVV10_structure": {"cell_A": [[3.805, 3.771, -0.067], [3.803, -3.769, 0.025], [0.054, 0.115, -10.476]], "fractional_positions": {"Ti": "0.9969 0.5179 0.5341; 0.2314 0.2608 0.2246; 0.0104 0.9913 0.9959; 0.2600 0.7310 0.7679; 0.7595 0.2322 0.7689; 0.5074 0.4916 0.9963", "La": "0.4899 0.0287 0.5010", "Ta": "0.7448 0.7481 0.2331", "O": "0.9705 0.4662 0.2199; 0.0637 0.4498 0.7217; 0.0105 0.9806 0.8124; 0.4992 0.0114 0.2754; 0.2732 0.2238 0.0375; 0.1878 0.3254 0.4269; 0.5305 0.9805 0.7354; 0.0140 0.9769 0.1909; 0.1828 0.7911 0.5866; 0.2384 0.7203 0.9579; 0.5290 0.4997 0.8130; 0.7246 0.3285 0.5899; 0.7345 0.7626 0.0381; 0.7918 0.7145 0.4206; 0.7727 0.2548 0.9610; 0.4764 0.5121 0.1910"}}, "notes_on_the_results": {"doubts": ["In r²SCAN+rVV10, PBEsol and the LDA the cell is polar, so its permittivity may be a frozen ferroelectric's, and far from that at room temperature."]}, "run_times": ["a search with the learned potential PET-MAD (24 atoms): 123 s on 16 vCPUs (Intel Xeon).", "PBEsol relaxation in VASP, 4 runs (24 atoms): 177 to 1,226 s each on 16 vCPUs (AMD EPYC).", "PBEsol forces on displaced atoms in VASP, 6 runs (24 atoms): 805 to 1,554 s each on 16 vCPUs (AMD EPYC, Intel Xeon).", "r²SCAN+rVV10 relaxation in VASP, 4 runs (24 atoms): 881 to 2,225 s each on 16 vCPUs (AMD EPYC, Intel Xeon).", "PBEsol permittivity and Born charges by perturbation theory in VASP, 2 runs (24 atoms): 590 to 967 s each on 16 vCPUs (AMD EPYC, Intel Xeon).", "r²SCAN+rVV10 forces on displaced atoms in VASP, 7 runs (24 atoms): 912 to 1,256 s each on 16 vCPUs (AMD EPYC).", "r²SCAN+rVV10 relaxation under constant forces in VASP, 2 runs (24 atoms): 881 to 918 s each on 16 vCPUs (AMD EPYC).", "r²SCAN+rVV10 levels on a fine mesh in VASP (24 atoms): 497 s on 16 vCPUs (Intel Xeon).", "PBEsol relaxation under constant forces in VASP, 2 runs (24 atoms): 183 to 270 s each on 16 vCPUs (AMD EPYC).", "PBEsol levels on a fine mesh in VASP, 2 runs (24 atoms): 324 to 482 s each on 16 vCPUs (AMD EPYC).", "LDA relaxation in VASP (24 atoms): 670 s on 16 vCPUs (AMD EPYC).", "LDA forces on displaced atoms in VASP, 8 runs (24 atoms): 148 to 948 s each on 16 vCPUs (AMD EPYC, Intel Xeon).", "LDA permittivity and Born charges by perturbation theory in VASP (24 atoms): 740 s on 16 vCPUs (AMD EPYC).", "LDA relaxation under constant forces in VASP, 2 runs (24 atoms): 164 to 223 s each on 16 vCPUs (AMD EPYC).", "LDA levels on a fine mesh in VASP (24 atoms): 604 s on 16 vCPUs (AMD EPYC).", "HSE06 single point in VASP (24 atoms): 1,954 s on 32 vCPUs (AMD EPYC).", "dielectric-dependent hybrid single point in VASP (24 atoms): 754 s on 32 vCPUs (AMD EPYC)."]}